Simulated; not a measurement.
{"material": "amorphous Hf₇₆Al₁₆Ti₈ oxide", "nominal_atomic_percent": {"Al": 5.48, "Hf": 26.03, "O": 65.75, "Ti": 2.74}, "how_its_cells_were_made": "The learned potential PET-MAD-S 1.6 cooled 6 melts of about 101 atoms (starting temperature 3900 to 4500 K) at 87 to 99 K/ps, with its pressure corrected to DFT's, to 45% of their starting temperature, and then to 300 K in a few ps. VASP, in r²SCAN+rVV10 without spin, then relaxed each glass's atoms and volume at 0 K. Springs kept the hot anions from pairing. So fast a quench leaves more disorder than a real glass has, and the composition may really crystallise or unmix.", "cells": 6, "density": {"method": "The volume that VASP's r²SCAN+rVV10 gave after the learned potential's quench.", "known_error": "It was 4% from the measured density (root mean square) in 45 oxide glasses and dense films.", "g_per_cm3": 8.27}, "thermal_conductivity": {"method": "Calculated by the harmonic theory of Allen and Feldman, in r²SCAN+rVV10 without spin, by our plane-wave PAW DFT code. That relaxed each cell's atoms again at its volume, to 0.003 eV/Å, and found its force constants by perturbation theory, at 500 eV and Γ. They were interpolated to 4×4×4 wavevectors, with the long-ranged forces of the Born charges. A mode's diffusivity sums its couplings to the others by the heat flux, and we gave that sum's delta function a Gaussian's standard deviation of 1.2 meV, which is four spacings of the lower half of the modes. The modes have Bose–Einstein statistics, and the structure is frozen at every temperature. Anharmonicity, the long free paths of sound waves, any electrons' heat and a film's interfaces are left out.", "known_error": "It usually reads low, and it failed its check on films. For about 55 bulk oxide glasses at room temperature, it gave a median 0.8 of the measured value, and 0.65 to 1.1 for eight in ten. About a quarter of those were measured as diffusivities, which we multiplied by our own heat capacities. For 19 oxide and nitride films the median was 0.8 too, but that range was 0.5 to 1.6, and it predicted the changes between one laboratory's films no better than assuming none. In–Zn and In–Ga–Zn oxides read 0.45 to 0.75, and no oxide of Hf or Zr could be checked. Other temperatures are nearly unchecked, and the cold values can be much lower still, as Si₃N₄'s was at 100 K.", "numerical_tests": "In tests on three to fourteen oxide cells each, other k-points, a higher cutoff or HSE06 moved the value at 300 K by under 2%. Twice the atoms moved Al₂O₃'s by 2%, and SiO₂'s by −1 ± 8%. VASP's force constants, with our own sum, agreed within 3% in two cells.", "cautions": ["Some of these results are doubtful; see the notes after them."], "at_300_k_w_per_m_k": 0.845, "its_standard_error_over_the_cells": 0.02, "by_cell_at_300_k_w_per_m_k": {"1": 0.822, "2": 0.816, "3": 0.841, "4": 0.825, "5": 0.918, "6": 0.85}, "thermal_diffusivity_at_300_k_mm2_per_s": 0.332, "by_temperature_w_per_m_k": {"100 K": 0.39, "150 K": 0.553, "200 K": 0.681, "250 K": 0.776, "300 K": 0.845, "400 K": 0.933, "500 K": 0.983, "600 K": 1.01}, "notes_on_the_results": {"cautions": ["In cells 1, 2, 4 and 5, some interpolated modes away from Γ are imaginary, and are left out."]}}, "minimum_thermal_conductivity": {"method": "Cahill and Pohl's formula, for comparison, with the speeds of sound from Voigt's averages of VASP's r²SCAN+rVV10 elastic constants. For those a learned potential proposed how the ions follow a strain.", "known_error": "For about 75 oxides and nitrides, the value at 300 K was a median 1.0 times the measured one, and 0.7 to 1.6 for eight in ten. Such cells' Young's moduli average about a fifth under the measured ones, so the speeds are probably a tenth low.", "longitudinal_and_transverse_speeds_km_per_s": [4.86, 2.49], "at_300_k_w_per_m_k": 0.94, "at_high_temperature_w_per_m_k": 1.0}, "thermodynamics": {"method": "Our harmonic sums over the same r²SCAN+rVV10 modes of our DFT code, at constant volume.", "known_error": "They weren't checked against measurements. They leave out anharmonicity, expansion, the glass transition and the configurational entropy.", "heat_capacity_j_per_g_k": {"100 K": 0.124, "150 K": 0.187, "200 K": 0.239, "250 K": 0.279, "300 K": 0.308, "400 K": 0.346, "500 K": 0.368, "600 K": 0.382}, "vibrational_entropy_at_300_k_j_per_k_and_mole_of_atoms": 19.1, "zero_point_energy_mev_per_atom": 71.3}, "vibrations": {"method": "Our sums over the same harmonic r²SCAN+rVV10 modes and Allen–Feldman diffusivities of our DFT code, with the cells pooled. A participation ratio is 1 where all atoms share a mode's energy equally.", "known_error": "They weren't checked against measurements. In four cells of various glasses, VASP's wavenumbers agreed within about 5 cm⁻¹ (root mean square). So small a cell describes the lowest band poorly, and overstates a localised mode's participation ratio.", "columns": ["per cent of the modes", "their mean diffusivity in mm²/s", "per cent of the conductivity at 300 K", "their mean participation ratio at Γ", "per cent of the infrared intensity at Γ, by the Born charges of every cell"], "by_wavenumber_per_cm": {"0 to 50": [1.7, 0.846, 5.8, 0.16, 0.1], "50 to 100": [7.5, 0.455, 13.8, 0.22, 0.7], "100 to 150": [9.2, 0.366, 13.3, 0.24, 1.3], "150 to 200": [8.1, 0.314, 9.8, 0.31, 3.3], "200 to 250": [7.5, 0.271, 7.5, 0.37, 6.5], "250 to 300": [6.9, 0.287, 7.0, 0.37, 8.9], "300 to 350": [7.0, 0.311, 7.3, 0.37, 11.6], "350 to 400": [6.8, 0.325, 6.9, 0.37, 12.7], "400 to 450": [7.2, 0.315, 6.6, 0.36, 12.8], "450 to 500": [6.9, 0.311, 5.8, 0.34, 9.1], "500 to 550": [6.9, 0.286, 4.9, 0.32, 8.6], "550 to 600": [5.6, 0.281, 3.6, 0.3, 7.5], "600 to 650": [4.4, 0.289, 2.6, 0.28, 5.2], "650 to 700": [3.8, 0.296, 2.0, 0.28, 3.7], "700 to 750": [3.6, 0.279, 1.6, 0.25, 2.4], "750 to 800": [3.0, 0.212, 0.9, 0.19, 1.8], "800 to 850": [2.2, 0.15, 0.4, 0.11, 1.9], "850 to 900": [1.3, 0.104, 0.1, 0.06, 1.5], "900 to 950": [0.5, 0.049, 0.0, 0.03, 0.6]}}, "dielectric_response": {"method": "Perturbation theory in r²SCAN+rVV10 by our DFT code, on a shifted 2×2×2 mesh, with the ions' part from the harmonic modes at Γ. One soft mode can dominate that part in a cell, so these are medians over every cell.", "known_error": "These weren't themselves checked against measurements. In 356 oxide cells both constants were a median 2% above those of a method in VASP, whose static constant erred by about 25% against measured oxides. That one was 1.6 to 1.8 times too high for five of nine films with much La or Zr, and only 0.4 to 0.6 of the four highest measured constants, those of Nb₂O₅, SrTa₂O₆, LaLuO₃ and a bismuth borate.", "electronic_dielectric_constant": 4.23, "static_dielectric_constant": 19.2, "mean_born_charges_e": {"Al": 3.07, "Hf": 4.98, "O": -2.42, "Ti": 4.67}}, "run_times": ["r²SCAN+rVV10 relaxation, perturbation theory with a field and Allen–Feldman sums in our DFT code, 6 runs (97 to 102 atoms): 648 to 866 s each on 16 vCPUs (AMD EPYC)."]}